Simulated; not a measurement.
{"formula": "TlAg2CeBr6", "space_group": "R3", "property": "magnetic ground state among collinear orders", "method": {"name": "r²SCAN+U (U = 1 eV on Ce)", "program": "dft", "known_error": "On oxides and halides of Ce and uranium we have tested it on only two measured magnets, which are too few to give its error."}, "notes": ["The moments are spins alone, and a site's is that within a sphere whose radius is about 0.4 of its atom's shortest bond.", "The values with spin–orbit coupling rest on a further run, with no atom moved and the spins started along c. All the others leave it out. A small change in Ce's spin doesn't show that the coupling matters little.", "The electrons with a U may settle in several states, and this is the lowest that a search found in this cell. The moment on Ce is the spin alone, without the orbital moment, which opposes the spin and is usually larger.", "In our tests on UO₂, CeO₂ and CeF₃, the gap in r²SCAN+U was about 1 to 3 eV too narrow (against the measured gaps in Chen and Kaltsoyannis, J. Phys. Chem. C 126, 11426, 2022; Lukens et al., Chemical Science, 2023; and Itoh et al., Journal of Luminescence, 2009)."], "caution": "Some of these results are doubtful; see the notes after them.", "structure": {"cell": {"a": 7.452, "c": 20.375}, "sites": [["Tl", "3a", 0, 0, 0], ["Ag", "3a", 0, 0, 0.1919], ["Ag", "3a", 0, 0, 0.7062], ["Ce", "3a", 0, 0, 0.5181], ["Br", "9b", 0.0032, 0.3481, 0.4484], ["Br", "9b", 0.0766, 0.7385, 0.2781]], "relaxed_in": "r²SCAN+U (U = 1 eV on Ce)", "starting_structure": "a calculated one from the Alexandria database"}, "values": {"magnetic_order": "ferromagnetic", "kind_of_order_is_decided_in_this_method": false, "net_moment_μB_per_formula_unit": 1.0, "magnetisation_T": 0.036, "site_moments_μB": {"Ce": 1.01}, "with_spin_orbit": {"sizes_of_spin_moments_μB": {"Ce": 1.0}, "net_spin_moment_μB_per_formula_unit": 0.99}, "without_it_on_the_same_k_points": {"sizes_of_spin_moments_μB": {"Ce": 1.01}, "net_spin_moment_μB_per_formula_unit": 1.0}}, "ground_state": {"method": "r²SCAN+U", "program": "dft", "energy_above_hull_meV_per_atom": 43}, "notes_on_the_results": {"notes": ["The magnetic order is undecided, since the lowest states are too close to rank with confidence. One of them has opposed spins and no net moment, and the values are for another. The spins lie 7.5 Å or more apart and hardly couple, so they would be paramagnetic at all but the lowest temperatures.", "This is the lowest state found from five collinear starts. With the full k-points, and relaxed only where that promised a gain, the best other state, in which the share of Ce–Ce pairs that are opposed is 2/3 at 7.45 Å and 1/3 at 8.04 Å, lies within 0.1 meV per Ce of it."]}}